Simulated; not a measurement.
{"formula": "SrPt2Sb2", "space_group": "P4/nmm", "property": "Mössbauer parameters", "of": {"nucleus": "121Sb"}, "method": {"name": "r²SCAN", "program": "dft", "known_error": "In our tests its isomer shifts missed 16 measured ones by 0.5 mm/s on average, and its quadrupole couplings missed 83 measured ones of various elements, three of them Sb's, by 10% in the median."}, "notes": ["The parameters are for atoms at rest. Velocities are for the γ ray of 37.13 keV. The coupling is eQVzz, for the ground level's tabulated quadrupole moment Q of −543 mb (Stone, IAEA, INDC(NDS)-0833, 2021). A site's number counts its element's sites in the structure's order.", "The isomer shift is against InSb, from the density at the nucleus by a straight line that is fitted to the measured shifts of 16 sites. In our tests that line put InSb itself at +0.47 mm/s, and not at zero. How well it ranks similar crystals hasn't been tested.", "Spin–orbit coupling is left out, which can move the gradients at and beside Pt and Sb. In our tests it moved some heavy elements' by next to nothing, and Bi's in Bi₂Se₃ by over half."], "caution": "Some of these results are doubtful; see the notes after them.", "structure": {"origin_choice": 2, "cell": {"a": 4.71, "c": 10.55}, "sites": [["Sr", "2c", 0.25, 0.25, 0.2402], ["Pt", "2a", 0.75, 0.25, 0], ["Pt", "2c", 0.25, 0.25, 0.6239], ["Sb", "2b", 0.75, 0.25, 0.5], ["Sb", "2c", 0.25, 0.25, 0.8743]], "relaxed_in": "r²SCAN", "starting_structure": "a calculated one from the Materials Cloud three-dimensional crystals database, as copied in the data set Massive Atomic Diversity"}, "values": {"sites": {"Sb1": {"isomer_shift_mm_per_s": -0.47, "quadrupole_coupling_mm_per_s": 6.47, "Vzz_1e21_V_per_m2": -14.8, "asymmetry": 0, "Vzz_axis": "along c"}, "Sb2": {"isomer_shift_mm_per_s": 1.56, "quadrupole_coupling_mm_per_s": -0.2, "Vzz_1e21_V_per_m2": 0.46, "asymmetry": 0, "Vzz_axis": "along c (towards a neighbouring Pt)"}}, "mean_isomer_shift_mm_per_s": 0.54}, "ground_state": {"method": "r²SCAN", "program": "dft", "energy_above_hull_meV_per_atom": 2, "magnetic_order": "none"}, "notes_on_the_results": {"notes": ["At Sb2, a coarser mesh of k-points changes the quadrupole coupling by 0.01 mm/s.", "By Löwdin's projections, Sb1's valence shell holds 1.64 s and 3.34 p electrons, of which the p orbital along the axis of Vzz holds 1.24 electrons, and the two across it 1.05 each on average; Sb2's valence shell holds 1.53 s and 3.46 p electrons, of which the p orbital along the axis of Vzz holds 1.13 electrons, and the two across it 1.17 each on average. These counts move charge from anions to cations, so they compare only between sites with like neighbours, and to about 0.03 electron. In our tests an imbalance of under 0.2 electron followed the gradient poorly. In a few test crystals an s electron was worth about −19 mm/s of shift, and a p electron +1."]}, "run_times": {"this_property": ["r²SCAN single point with electric field gradients (10 atoms, 1,690 k-points): 11 s on 16 vCPUs (AMD EPYC).", "r²SCAN single point with electric field gradients (10 atoms, 784 k-points): 28 s on 4 vCPUs (AMD EPYC).", "r²SCAN single point (10 atoms, 384 k-points): 15 s on 4 vCPUs (AMD EPYC).", "Together these used 5.8 vCPU-minutes."]}}